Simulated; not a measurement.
{"formula": "Sc2Se2S", "space_group": "C2/m", "property": "effective masses", "method": {"name": "r²SCAN without spin–orbit coupling or phonons, as the bare bands' conductivity masses, averaged over each edge's carriers at 300 K", "program": "The DFT code and BoltzTraP2 26.3.1", "known_error": "In our tests against HSE06 with spin–orbit coupling, r²SCAN's mean masses were 8% off for the electrons of 12 semiconductors and 13% off for the holes of nine, which were mostly too light."}, "notes": ["A carrier's mass is the harmonic mean over directions.", "The distance to the next band is the least at one k-point, among the states within 0.1 eV of the edge.", "Coordinates of k are in the reciprocal axes of the conventional cell."], "values": {"electron_mass_mₑ": 0.48, "electron_masses_by_direction_mₑ": {"at 27° from a": 0.39, "at 27° from the normal to the ab plane": 0.51, "along b": 0.57}, "electron_density_of_states_mass_mₑ": 1.1, "effective_density_of_conduction_states_at_300_K_per_cm3": 3e+19, "conduction_bottom_at": "zone-boundary point k = (0.5, 0.5, −0.5)", "distance_to_the_next_conduction_band_eV": 0.39, "hole_mass_mₑ": 0.59, "hole_masses_by_direction_mₑ": {"at 7° from the normal to the ab plane": 0.44, "along b": 0.65, "at 7° from a": 0.78}, "hole_density_of_states_mass_mₑ": 0.73, "effective_density_of_valence_states_at_300_K_per_cm3": 1.6e+19, "valence_top_at": "Γ", "distance_to_the_next_valence_band_eV": 0.0}, "structure": {"cell": {"a": 6.526, "b": 11.458, "c": 6.487, "beta": 107.19}, "sites": [["Sc", "2a", 0, 0, 0], ["Sc", "2d", 0, 0.5, 0.5], ["Sc", "4g", 0, 0.3375, 0], ["Se", "8j", 0.2423, 0.164, 0.2519], ["S", "4i", 0.2745, 0, 0.7683]], "relaxed_in": "r²SCAN", "starting_structure": "a calculated one, made by putting other elements into a structure from the Materials Project or the Crystallography Open Database and relaxing it with the learned potential PET-OMat"}, "ground_state": {"method": "r²SCAN", "program": "dft", "energy_above_hull_meV_per_atom": 8, "magnetic_order": "none"}, "notes_on_the_results": {"notes": ["The remaining notes are on the crystal's structure and ground state.", "At its size, the gap in r²SCAN is typically 20 to 40% too narrow, by our tests, and can be under half the real one."]}, "run_times": {"this_property": ["r²SCAN single point with band energies, 2 runs (10 atoms, 36 k-points): 10 s (bands at 44 k-points) and 14 s (bands at 75 k-points) on 4 vCPUs (AMD EPYC).", "r²SCAN single point with band energies, 4 runs (10 atoms, 36 k-points): from 11 s (bands at 264 k-points) to 14 s (bands at 320 k-points) on 16 vCPUs (AMD EPYC), summing to 51 s.", "BoltzTraP2, band interpolation and Boltzmann transport (10 atoms, 5 bands, 641 irreducible k-points): 33 s on 4 vCPUs (AMD EPYC).", "Together these used 17 vCPU-minutes."]}}